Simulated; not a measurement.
{"formula": "Tl2Te3", "space_group": "Cc", "property": "an insulator's quasiparticle gap, as photoemission measures it", "method": {"name": "G₀W₀, starting from the crystal as relaxed in r²SCAN+rVV10", "program": "dft", "settings": {"start": "HSE06"}, "as_run": ["G₀W₀ from HSE06, by the DFT code, on the structure that r²SCAN+rVV10 relaxed in the DFT code, with the screening's full dependence on frequency and without spin–orbit coupling or phonons."], "by_quantity": ["band gap, least direct gap: G₀W₀ from HSE06"], "in_general": "One step of many-body perturbation theory corrects a starting functional's band edges for screened exchange and correlation. Excitons, phonons and spin–orbit coupling, which usually lower absorption edges, are left out. Started from r²SCAN it averaged 0.1 eV above 24 simple solids' measured gaps, and started from HSE06 0.3, scattering by 0.2. From r²SCAN, shallow filled d levels left gaps too narrow, by 1.4 eV in CuCl and 0.5 in ZnO, probably partly because our basis is incomplete. The DFT code calculates the quasiparticle levels. Our own scripts extrapolate them in plane waves and k-points, interpolate the corrections onto the crystal's denser bands, and for heavy atoms may estimate spin–orbit coupling from its effect in r²SCAN."}, "notes": ["G₀W₀ from HSE06, by the DFT code, on the structure that r²SCAN+rVV10 relaxed in the DFT code, with the screening's full dependence on frequency and without spin–orbit coupling or phonons."], "caution": "Some of these results are doubtful; see the notes after them.", "values": {"band_gap_by_G₀W₀_from_HSE06_in_eV": 0.8, "least_direct_gap_by_G₀W₀_from_HSE06_in_eV": 1.23, "excess_of_the_least_direct_gap_over_the_band_gap_by_G₀W₀_from_HSE06_in_eV": 0.43}, "structure": {"cell": {"a": 12.005, "b": 6.732, "c": 10.298, "beta": 123}, "sites": [["Tl", "4a", 0, 0.0127, 0], ["Tl", "4a", 0.0747, 0.4112, 0.7403], ["Te", "4a", 0.266, 0.2326, 0.5206], ["Te", "4a", 0.2852, 0.3537, 0.1375], ["Te", "4a", 0.3308, 0.0511, 0.8013]], "relaxed_in": "r²SCAN+rVV10", "starting_structure": "a calculated one from the Materials Project"}, "notes_on_the_results": {"notes": ["Band gap by G₀W₀: 0.80 eV, indirect, from a point near k = (0.42, 0, −0.56) to a point near k = (0, 0.44, 0). The least direct gap is 1.23 eV, at a point near k = (0.15, 0.54, −0.01). Here k is in the reciprocal axes of the conventional cell.", "In HSE06, G₀W₀'s two edge states lie 0.74 eV apart. With bare exact exchange in place of HSE06's exchange and correlation they would lie 4.4 eV apart, so screening takes back 3.6 eV. The quasiparticles' weights Z are 0.77 at the top and 0.77 at the bottom.", "Convergence: 18 k-points, with the screening and the empty bands cut off at 100 eV, give an unconverged 0.83 eV. Extrapolating the mesh, from 9 and 18 points, changes that by −0.04 eV. Extrapolating the basis, by runs with harder PAW files and cutoffs of up to 260 eV on a coarser mesh, from r²SCAN, and by a remainder that is fitted to higher cutoffs in small cells, changes it by +0.01 eV. An edge lies between the mesh's points, where the correction is interpolated. The numerical error is about ±0.09 eV, mostly from the basis.", "Spin–orbit coupling narrows r²SCAN's gap by 0.18 eV."], "on_the_method": {"caveats": ["An edge lies between the mesh's points, where the correction is interpolated. The numerical error is about ±0.09 eV, mostly from the basis."], "uncertainty_of_the_calculation": {"band gap": "0.09 eV"}}}, "run_times": {"this_calculation": ["G₀W₀@HSE06 quasiparticle energies with their ground state, 2 runs (10 atoms, 867 bands, 100 eV screening cutoff): 41 s (9 k-points) and 69 s (18 k-points) on 16 vCPUs.", "G₀W₀@r²SCAN quasiparticle energies with their ground state, 2 runs (10 atoms, 4 k-points): 13 s (867 bands, 100 eV screening cutoff) and 27 s (943 bands, 105 eV screening cutoff) on 4 vCPUs (AMD EPYC).", "G₀W₀@r²SCAN quasiparticle energies with their ground state (10 atoms, 4 k-points, 1,770 bands, 165 eV screening cutoff): 29 s on 16 vCPUs (Intel Xeon).", "G₀W₀@r²SCAN quasiparticle energies with their ground state (10 atoms, 4 k-points, 3,413 bands, 260 eV screening cutoff): 81 s on 60 vCPUs (AMD EPYC).", "r²SCAN+rVV10 single point with band energies (10 atoms, 60 k-points, bands at 8 k-points): 19 s on 4 vCPUs (Intel Xeon 6975P-C).", "r²SCAN single point, 2 runs (10 atoms): 9 s (36 k-points) and 28 s (108 k-points) on 4 vCPUs (Intel Xeon 6975P-C).", "r²SCAN single point with band energies, 5 runs (10 atoms, 60 k-points): from 12 s (bands at 4 k-points) to 70 s (bands at 115 k-points) on 4 vCPUs, summing to 2.6 min.", "r²SCAN+SOC single point with band energies (10 atoms, 48 k-points, with a search for the band edges over many further k-points): 4 s on one H100 GPU.", "Together these used 2.2 vCPU-hours and 4 s of an H100."]}}